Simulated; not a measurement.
{"formula": "Mn6O5F7", "space_group": "P1", "property": "band gap and magnetic moments under pressure", "method": {"name": "r²SCAN+U (U = 1.7 eV on Mn), from cells of slightly less and more volume with the shape and atoms relaxed, at 0 K", "program": "dft", "known_error": "In our tests of r²SCAN on nine mostly stiff crystals without moments, the gap's dE/d ln V was on average 1.0 eV from the measured one and its dE/dP 7 meV per GPa, though a soft crystal's error per GPa can be many times that, and those tests say nothing of a magnet's slopes."}, "notes": ["The remaining notes are on the crystal's structure and ground state.", "In our tests on five chlorides and bromides, the gap in r²SCAN with a U was up to 1.5 eV too narrow. We have tested no fluoride, whose gap may be several eV too narrow.", "r²SCAN+U can choose the wrong magnetic order, or give one to a crystal that really has none."], "caution": "Some of these results are doubtful; see the notes after them.", "structure": {"cell": {"a": 4.731, "b": 5.68, "c": 7.786, "alpha": 85.39, "beta": 86.11, "gamma": 84.27}, "sites": [["Mn", "1a", 0, 0, 0], ["Mn", "1a", 0.0113, 0.6765, 0.3167], ["Mn", "1a", 0.021, 0.334, 0.6511], ["Mn", "1a", 0.5267, 0.1532, 0.3304], ["Mn", "1a", 0.5338, 0.837, 0.642], ["Mn", "1a", 0.6029, 0.511, 0.991], ["O", "1a", 0.3208, 0.1243, 0.5536], ["O", "1a", 0.7309, 0.1979, 0.1144], ["O", "1a", 0.7309, 0.8737, 0.4256], ["O", "1a", 0.7344, 0.5527, 0.7397], ["O", "1a", 0.8576, 0.7206, 0.1015], ["F", "1a", 0.1825, 0.2823, 0.8885], ["F", "1a", 0.2155, 0.6228, 0.532], ["F", "1a", 0.2585, 0.9502, 0.2143], ["F", "1a", 0.3162, 0.8069, 0.8725], ["F", "1a", 0.3204, 0.4557, 0.2272], ["F", "1a", 0.8085, 0.0518, 0.76], ["F", "1a", 0.8294, 0.3674, 0.4293]], "relaxed_in": "r²SCAN+U (U = 1.7 eV on Mn)", "starting_structure": "a calculated one from the Materials Project"}, "values": {"gap_slope_with_pressure_meV_per_GPa": null, "gap_slope_with_log_volume_eV": null, "least_direct_gap_slope_with_log_volume_eV": null, "log_moment_slope_with_log_volume": 0.03, "hydrostatic_bulk_modulus_GPa": 66.8}, "ground_state": {"method": "r²SCAN+U", "program": "dft", "energy_above_hull_meV_per_atom": 45, "band_gap_eV": 0.78, "magnetic_order": "antiferromagnetic"}, "notes_on_the_results": {"notes": ["With 2% less and more volume (steps of 0.02 in ln V), and the shape and atoms relaxed, in the same magnetic order, the pressure changes by +1.46 and −1.22 GPa, which is a bulk modulus of 66.8 GPa. Each 1% of volume changes a by 0.65%, b by 0.37% and c by 0.10%, and the angles too.", "The r²SCAN+U gap changes by −72 meV when squeezed and by +82 meV when stretched. Those make no single slope. The squeezed side alone gives a dE/d ln V of 3.62 eV and the stretched side 4.12, and neither counts as a result.", "The least direct gap changes by −72 meV when squeezed and by +82 meV when stretched. Those make no single slope. The squeezed side alone gives a dE/d ln V of 3.62 eV and the stretched side 4.12, and neither counts as a result.", "The integral of the spin density's size, which is 1.43 μB per atom, changes by −0.05% when squeezed and by +0.07% when stretched, so d ln m/d ln V is 0.03.", "Its elastic constants give a hydrostatic bulk modulus of 61.8 GPa instead, so the modulus and any slopes are rough.", "The remaining notes are on the crystal's structure and ground state.", "Another structure of this formula, one from the Materials Project in space group C2, lies 7 meV per atom below the crystal."]}, "run_times": {"this_property": ["r²SCAN+U relaxation in a fixed cell, 11 runs (36 atoms, 96 k-points, spin-polarised): from 4.6 min to 9.7 min (both of those: 5 steps) on 16 vCPUs (Intel Xeon), summing to 85 min.", "r²SCAN+U single point with band energies, 3 runs (36 atoms, 96 k-points, bands at 48 k-points, spin-polarised): 2.0 to 2.7 min each on 16 vCPUs (Intel Xeon), summing to 6.9 min.", "Together these used 25 vCPU-hours."]}}